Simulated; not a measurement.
{"formula": "SrInAl", "space_group": "Ima2", "property": "orbital make-up of the electronic states", "method": {"name": "r²SCAN, with Löwdin's projections of the states", "program": "our DFT code", "known_error": "In our tests on 61 crystals, our DFT code and VASP agreed within 0.05 eV on a centre and 1 point on a share nine times in ten, but another choice of orbitals often changes a share by 10 to 60% of itself, and typically moves a centre by 0.1 eV, or by 0.3 for an early metal's d and 0.7 for a metal's p."}, "notes": ["Our DFT code projects the states on free atoms' orbitals, made orthogonal by Löwdin's method, and our own script averages over energy, so counts and shares are approximate.", "A shell's centre is the mean energy of the middle 80% of its filled states, over all its element's atoms, and its marks are the means around their 10% and 90% points. Its count includes its share of the bonds, so a formally empty shell has one too.", "Energies are from the Fermi level, and states are counted down to −17 eV. A shell may have gaps between its marks, so its centre is a mean and needn't be a level. Weight in a distant band can pull a mark far out, and the centre too.", "Densities of states are of both spins, and are converged to about 5%, except beside narrow peaks and in dips. Those at the Fermi level are averaged over about 0.1 eV, so beside a steep edge they take in its tail.", "The rest of the states lies in shells that aren't named, such as most elements' outer s, or in no orbital, as between the atoms. Most metals' empty p shells aren't projected on, so their neighbours' counts and shares take in part of that weight.", "The empty d shell of Sr is projected on for the shares, and not for the counts.", "The d shell of Sr is wide enough to take in part of the neighbours' states, so its weight at the Fermi level can be too high.", "These states are calculated without spin–orbit coupling, which would split In 5p."], "caution": "The crystal's structure or ground state is in some doubt; see the notes after the results.", "values": {"filled_shells": {"In 5s": {"electrons_per_atom": 1.2, "centre_eV": -6.08, "lower_mark_eV": -8.1, "upper_mark_eV": -2.8}, "In 5p": {"electrons_per_atom": 2.5, "centre_eV": -2.55, "lower_mark_eV": -6.2, "upper_mark_eV": -0.8}, "Al 3p": {"electrons_per_atom": 2.5, "centre_eV": -2.55, "lower_mark_eV": -6.1, "upper_mark_eV": -0.8}}, "states_at_the_fermi_level_per_eV_per_atom": 0.22, "mean_states_per_eV_per_atom_in_ranges_from_the_fermi_level": {"−1.5 to 0 eV": 0.39, "−0.3 to 0 eV": 0.19, "0 to 0.3 eV": 0.33, "0 to 1.5 eV": 0.55}, "shares_at_the_fermi_level_percent": {"Sr 4d": 31, "Al 3p": 27, "In 5p": 23, "In 5s": 5, "the rest": 14}, "states_at_the_fermi_level_per_eV_per_atom_of_its_element": {"Sr 4d": 0.2, "In 5s": 0.031, "In 5p": 0.15, "Al 3p": 0.18}}, "structure": {"cell": {"a": 4.959, "b": 8.227, "c": 8.067}, "sites": [["Sr", "4b", 0.25, 0.2036, 0], ["In", "4b", 0.25, 0.5982, 0.1881], ["Al", "4b", 0.25, 0.5801, 0.8186]], "relaxed_in": "r²SCAN", "starting_structure": "a calculated one from the Alexandria database"}, "ground_state": {"method": "r²SCAN", "program": "our DFT code", "energy_above_hull_meV_per_atom": 21, "magnetic_order": "none"}, "notes_on_the_results": {"notes": ["Within 1.5 eV of the Fermi level the density of states, per eV and atom and averaged over about 0.1 eV, is highest (0.72) at the upper end of that range. Within 1.5 eV of the Fermi level it is lowest (0.18) at −0.20 eV.", "The remaining notes are on the crystal's structure and ground state.", "Another structure of this formula, one from the Materials Project in space group C2/m, lies 6 meV per atom below the crystal."]}, "run_times": {"this_property": ["Our DFT code, r²SCAN single point with density of states, 2 runs (6 atoms, 9×9×9 k-mesh, 16×16×16 k-mesh for the density of states): 60 to 65 s each on 16 vCPUs (Intel Xeon).", "Of these, the runs added for the analysis of the shells (methods run: r²SCAN) used 17 vCPU-minutes.", "Of these, the runs added for the analysis of the Fermi level (methods run: r²SCAN) used 16 vCPU-minutes.", "A calculation may also rest on runs that weren't added for it."]}}